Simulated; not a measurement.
{"material": "amorphous HfO₂", "defect": "Ca in place of Hf", "method": "These results are calculated by density functional theory, in the hybrid HSE06 unless a key names another functional. The film is modelled by 6 periodic cells, with no surface, which were chosen from 12 for a low energy and a wide gap. First the learned potential PET-MAD-S 1.6 quenched them from the melt at about 70 K/ps, with springs to keep hot anions from pairing. r²SCAN then aged each by keeping whichever of over 100 local disturbances lowered it, and r²SCAN+rVV10 relaxed it to zero stress. Plain r²SCAN then relaxed its atoms once more. Each site is a random Hf atom of a cell. The film only relaxes about the defect, and isn't melted or annealed with it, so an impurity that was there during growth may be bonded otherwise. Our plane-wave PAW DFT code relaxed each charge at fixed volume and spin, first in r²SCAN (500 eV) from distorted starts and from the neighbouring charges' structures, and then in HSE06 (450 eV) from the best of those, at Γ. Spin–orbit coupling and zero-point motion are left out. Charged cells have Kumagai and Oba's correction, and vertical levels that of Gake et al., both in our own code, with the film's dielectric constants from perturbation theory in r²SCAN, at Γ in one to three of its cells.", "known_error": "In our tests, mostly on vacancies, H and main-group guests in oxides and nitrides, a site's thermodynamic level in HSE06 moved by 0.05 eV in VASP at the same structures (root mean square), by 0.2 in a cell four times as large, and by 0.2 with 60% more starts, which moved a mean of six sites by 0.1. Most hardly moved, and a few by 1 eV or more. Those starts moved HSE06's vertical levels by 0.4 eV, and formation energies in both HSE06 and r²SCAN by 0.2, apart from two sites in Si₃N₄. Where we compared them, HSE06's gaps of such cells lay from about 1.5 eV under measured ones (SiO₂ and AlN) to about 1 over (Nb₂O₅), so whether a level near an edge is in a real film's gap isn't settled.", "check_against_measurements": "In HSE06, eleven vertical levels in amorphous oxides were 0.9 eV from measured absorption, photoemission and detrapping energies (root mean square), which misses our bar of 0.6, though an absorption also has the attraction that these leave out. The error in a change was 1.2 eV, against 2.1 for predicting none. HSE06's thermodynamic levels in two silicate glasses failed against redox potentials in melts: under 80% of pairs were in order, and changes were worse than predicting none. A melt compensates each charge and these cells don't, and the errors follow the defect's charge, by about 1 eV for each unit.", "definitions": "A level is the Fermi level at which two relaxed charges are equal in energy, whatever barrier lies between them. A vertical level keeps the atoms of its first charge, and has no attraction between electron and hole. Each method's edges are its own highest filled and lowest empty levels of the same cell with nothing added. They can be tail states, and they and the film's own traps can lie on the miscoordinated atoms that a fast quench leaves. U is the level at which a charge gains an electron less that at which it loses one. It is given only at sites where every carrier is on or beside the defect, and the spin on the Ca changes in both steps with no bond between anions made or broken, so its mean needn't be the difference of the mean levels. A carrier counts as spread if under about half of it lies in a sphere of 15 atoms' volume. So small a cell can't hold a shallow, hydrogen-like state. A state with no unpaired electron is spin-restricted. Each method has its own state of each charge, which is the lowest that it found, except that one with a spread carrier has to be 0.7 eV lower to count, and one with a carrier trapped elsewhere 0.5 eV. Charges that weren't tried can be lower, as the film itself can trap further carriers. A bond is any contact within 0.45 Å of the covalent radii's sum that no third atom bridges at over 80°. Formation energies have the Fermi level at the method's own valence edge, and exchange atoms with fcc Ca and hcp Hf. They leave out what the glass itself gained, where undoing the defect shows a gain. If the Ca held all the change, its formal valence would be the charge plus 4. An atom's spin or share is that in its Voronoi cell.", "charges_tried": ["0", "−1", "−2"], "site": "1 of 6", "place_angstrom": [6.27, 1.46, 5.02], "bonds_of_the_Hf_that_was_there_in_r2scan": "O at 2.03, O at 2.06, O at 2.13, O at 2.14, O at 2.19, O at 2.19, O at 2.26 Å", "the_host_cells_atoms_by_number_of_bonds_in_r2scan": {"Hf": {"6": 14, "7": 14, "8": 8}, "O": {"2": 1, "3": 41, "4": 29, "5": 1}}, "structure_before_relaxing_made_from_the_r2scan_host": {"lattice_angstrom": [[10.566, 0.143, -0.157], [0.142, 10.863, -0.103], [-0.16, -0.101, 11.085]], "positions_angstrom": {"Hf1": [2.83, 9.88, 4.2], "Hf2": [1.1, 7.46, 5.82], "Hf3": [1.39, 3.92, 6.67], "Hf4": [3.85, 0.9, 6.82], "Hf5": [7.63, 8.93, 0.02], "Hf6": [0.51, 0.97, 2.54], "Hf7": [5.43, 5.91, 0.82], "Hf8": [6.88, 2.79, 9.57], "Hf9": [0.2, 3.37, 9.79], "Hf10": [7.76, 5.95, 9.0], "Hf11": [4.7, 8.28, 9.58], "Hf12": [2.4, 4.17, 1.29], "Hf13": [4.3, 10.54, 1.34], "Hf14": [9.91, 8.02, 3.05], "Hf15": [9.15, 10.54, 5.29], "Hf16": [3.37, 2.3, 9.87], "Hf17": [4.66, 7.24, 6.59], "Hf18": [7.89, 0.35, 2.36], "Hf19": [9.37, 0.56, 10.02], "Hf20": [6.86, 10.21, 8.13], "Hf21": [10.09, 8.23, 8.78], "Hf22": [8.76, 3.55, 6.16], "Hf23": [6.33, 8.5, 3.11], "Hf24": [0.06, 4.59, 3.46], "Hf25": [2.98, 2.38, 4.25], "Hf26": [1.3, 10.69, 7.79], "Hf27": [5.25, 2.62, 1.64], "Hf28": [8.43, 3.65, 1.19], "Hf29": [0.07, 6.25, 0.44], "Hf30": [7.87, 7.48, 5.91], "Hf31": [2.57, 5.91, 9.0], "Hf32": [5.49, 4.24, 6.86], "Hf33": [1.37, 9.25, 11.39], "Hf34": [6.95, 5.21, 3.91], "Hf35": [3.57, 5.76, 3.68], "O36": [3.37, 9.23, 10.92], "O37": [9.57, 8.49, 5.09], "O38": [4.22, 0.54, 4.81], "O39": [8.63, 4.25, 3.15], "O40": [2.27, 2.12, 6.36], "O41": [9.65, 5.28, 9.69], "O42": [1.65, 5.54, 2.61], "O43": [7.63, 1.1, 8.89], "O44": [7.4, 4.0, 7.93], "O45": [3.64, 5.94, 1.58], "O46": [0.39, 12.24, 8.94], "O47": [6.81, 3.52, 5.24], "O48": [5.11, 5.43, 5.17], "O49": [10.19, 3.73, 7.6], "O50": [8.99, 2.66, 10.37], "O51": [10.46, 3.65, 5.08], "O52": [4.62, 2.68, 5.79], "O53": [3.1, 7.26, 5.18], "O54": [4.35, 1.15, 11.2], "O55": [5.33, 8.9, 7.7], "O56": [0.48, 11.11, 0.58], "O57": [2.15, -0.59, 2.12], "O58": [1.9, 2.61, -0.04], "O59": [2.14, 3.74, 8.69], "O60": [1.23, 8.68, 4.12], "O61": [7.28, 10.46, 4.15], "O62": [7.04, 4.73, 10.56], "O63": [3.84, 1.41, 2.5], "O64": [6.16, 7.8, 1.01], "O65": [2.97, 0.69, 8.67], "O66": [1.38, 2.88, 2.81], "O67": [6.01, 9.84, 10.01], "O68": [10.43, 4.32, 0.96], "O69": [8.49, 10.78, 0.35], "O70": [8.93, 7.05, 7.67], "O71": [0.64, 8.7, 7.35], "O72": [0.51, 8.13, 1.46], "O73": [8.61, 9.6, 9.19], "O74": [5.5, 6.5, 3.01], "O75": [8.98, 7.48, 10.52], "O76": [10.68, 6.4, 4.44], "O77": [6.57, 1.85, 3.04], "O78": [4.28, 3.85, 0.23], "O79": [2.4, 4.37, 4.91], "O80": [1.57, 5.08, 10.73], "O81": [3.95, 5.31, 7.51], "O82": [3.97, 3.81, 2.96], "O83": [7.83, 7.12, 3.82], "O84": [8.25, 5.44, 5.61], "O85": [5.99, 8.08, 5.23], "O86": [9.84, 10.76, 3.3], "O87": [0.06, 11.17, 6.43], "O88": [6.11, -0.6, 1.78], "O89": [9.62, 6.34, 2.04], "O90": [6.39, 6.3, 7.3], "O91": [4.21, 6.37, 10.19], "O92": [3.28, 7.69, 8.19], "O93": [6.61, 7.43, 9.67], "O94": [6.91, 2.36, 0.45], "O95": [5.85, 0.65, 6.95], "O96": [9.22, 1.97, 2.02], "O97": [1.09, 7.4, 10.07], "O98": [8.2, 1.56, 5.74], "O99": [6.47, 4.42, 1.95], "O100": [8.0, 9.49, 6.66], "O101": [0.52, 9.84, 9.56], "O102": [8.29, 8.94, 2.13], "O103": [1.32, 5.94, 7.26], "O104": [1.69, 0.76, 4.18], "O105": [2.78, 10.13, 6.31], "O106": [4.37, 9.18, 3.05], "O107": [5.03, 2.86, 8.65], "Ca108": [6.27, 1.46, 5.02]}}, "gap_in_hse06_ev": 5.63, "gap_in_r2scan_ev": 4.49, "levels": [{"charges": "0/−1", "above_valence_edge_in_hse06_ev": 2.76, "below_conduction_edge_in_hse06_ev": 2.88, "above_valence_edge_in_r2scan_ev": 1.71, "notes_on_hse06": ["Here a carrier lies mainly on the film's atoms beyond the defect's first neighbours at charge 0, in a trap that the film has anyway or that the defect made."]}, {"charges": "−1/−2", "above_valence_edge_in_hse06_ev": 1.08, "below_conduction_edge_in_hse06_ev": 4.56, "above_valence_edge_in_r2scan_ev": 0.42, "notes_on_hse06": ["Here the spin changes on the atoms beside the Ca, and hardly on the Ca itself."]}, {"charges": "0/−2", "above_valence_edge_in_hse06_ev": 1.92, "below_conduction_edge_in_hse06_ev": 3.72, "above_valence_edge_in_r2scan_ev": 1.07, "notes_on_hse06": ["Here a carrier lies mainly on the film's atoms beyond the defect's first neighbours at charge 0, in a trap that the film has anyway or that the defect made."]}], "vertical_levels": [{"from_charge": "−1", "to_charge": "−2", "above_valence_edge_in_hse06_ev": 2.77, "below_conduction_edge_in_hse06_ev": 2.87}], "states_in_hse06": [{"charge": "0", "unpaired_electrons": 0, "carriers": "some trapped elsewhere in the film", "lowest_of_the_charges_tried_at_fermi_levels": "below 1.92 eV", "formation_energy_in_r2scan_ev": 4.97, "bonds_of_the_added_Ca": "O at 2.23, O at 2.24, O at 2.31, O at 2.32, O at 2.36, O at 2.36, O at 2.41 Å", "new_bonds_between_anions": ["O45–O74 at 1.44 Å"], "trapped_pairs": [{"what": "two holes, in a new bond", "mainly_on": [{"atom": "O45", "from_the_added_atom_angstrom": 6.1, "bonds": "O at 1.44, Hf at 2.15, Hf at 2.18 Å"}, {"atom": "O74", "from_the_added_atom_angstrom": 5.6, "bonds": "O at 1.44, Hf at 2.10, Hf at 2.30, Hf at 2.42 Å"}]}], "other_minima": [{"uncorrected_energy_over_this_in_hse06_ev": 1.37, "unpaired_electrons": 0, "carriers": "on or beside the defect"}], "unpaired_electrons_tried_in_either_method": [0, 2], "starts": {"HSE06": 4, "r²SCAN": 26}, "largest_force_ev_per_angstrom": 0.036, "relaxed_positions_of_atoms_that_moved_over_0.15_angstrom": {"Hf7": [5.72, 5.93, 0.39], "Hf12": [2.35, 4.0, 1.28], "Hf35": [3.44, 5.73, 3.84], "O38": [4.06, 0.61, 4.85], "O42": [1.8, 5.55, 2.45], "O45": [4.33, 6.41, 2.0], "O52": [4.47, 2.79, 5.88], "O61": [7.34, 10.3, 4.03], "O64": [6.4, 7.63, 1.19], "O74": [5.2, 6.64, 3.13], "O76": [10.81, 6.43, 4.35], "O77": [6.67, 1.9, 2.83], "O81": [4.03, 5.38, 7.62], "O91": [3.99, 6.46, 10.37], "O93": [6.39, 7.13, 9.86], "O94": [6.86, 2.48, 0.35], "O95": [5.74, 0.64, 7.14], "O98": [8.35, 1.61, 5.66], "O99": [6.47, 4.58, 1.91]}}, {"charge": "−1", "unpaired_electrons": 1, "carriers": "on or beside the defect", "formation_energy_in_r2scan_ev": 6.68, "correction_included_in_hse06_ev": 0.27, "bonds_of_the_added_Ca": "O at 2.21, O at 2.31, O at 2.31, O at 2.31, O at 2.34, O at 2.40, O at 2.41 Å", "atoms_with_most_spin": [{"atom": "O98", "spin": 0.61, "from_the_added_atom_angstrom": 2.4, "bonds": "Hf at 2.11, Hf at 2.14, Ca at 2.41 Å"}, {"atom": "O87", "spin": 0.33, "from_the_added_atom_angstrom": 4.4, "bonds": "Hf at 1.97, Hf at 1.97 Å"}], "other_minima": [{"uncorrected_energy_over_this_in_hse06_ev": -0.29, "unpaired_electrons": 1, "carriers": "some trapped elsewhere in the film"}, {"uncorrected_energy_over_this_in_hse06_ev": 0.5, "unpaired_electrons": 1}], "unpaired_electrons_tried_in_either_method": [1], "starts": {"HSE06": 4, "r²SCAN": 9}, "largest_force_ev_per_angstrom": 0.024, "relaxed_positions_of_atoms_that_moved_over_0.15_angstrom": {"Hf15": [9.08, 10.42, 5.21], "O38": [4.04, 0.55, 4.88], "O40": [2.12, 2.07, 6.41], "O52": [4.46, 2.74, 5.88], "O61": [7.36, 10.28, 4.05], "O77": [6.69, 1.83, 2.88], "O87": [-0.17, 11.24, 6.48], "O95": [5.74, 0.65, 7.12], "O98": [8.46, 1.6, 5.75]}}, {"charge": "−2", "unpaired_electrons": 0, "lowest_of_the_charges_tried_at_fermi_levels": "above 1.92 eV", "formation_energy_in_r2scan_ev": 7.1, "correction_included_in_hse06_ev": 0.7, "bonds_of_the_added_Ca": "O at 2.21, O at 2.25, O at 2.33, O at 2.33, O at 2.34, O at 2.39, O at 2.40 Å", "unpaired_electrons_tried_in_either_method": [0], "starts": {"HSE06": 2, "r²SCAN": 8}, "largest_force_ev_per_angstrom": 0.024, "relaxed_positions_of_atoms_that_moved_over_0.15_angstrom": {"O38": [4.04, 0.57, 4.87], "O52": [4.47, 2.76, 5.87], "O61": [7.36, 10.25, 4.03], "O77": [6.69, 1.85, 2.85], "O95": [5.73, 0.65, 7.13], "O98": [8.35, 1.61, 5.67]}}]}